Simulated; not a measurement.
{"formula": "CsRb2UCl6", "space_group": "P2_1/c", "property": "band gap", "method": {"name": "HSE06, without phonons or spin–orbit coupling", "program": "dft", "known_error": "We have no test on such magnets, and in our tests on four magnetic dioxides of actinides HSE06 missed the measured gap by 0.3 eV on average."}, "notes": ["Spin–orbit coupling, which is left out, splits a partly filled f shell, and may change this gap markedly.", "The remaining notes are on the crystal's structure and ground state.", "The ground state's moments on uranium are the spins alone, without the orbital moments that spin–orbit coupling brings. The real moments on uranium, and their order, may be quite different, or they may vanish.", "r²SCAN+U can choose the wrong magnetic order, or give one to a crystal that really has none."], "caution": "The crystal's structure or ground state is in some doubt; see the notes after the results.", "values": {"band_gap_eV": 2.88, "gap_type": "direct", "valence_top_at": "Γ", "conduction_bottom_at": "Γ", "least_direct_gap_eV": 2.88, "band_gap_with_spin_orbit_eV": null, "sizes_of_the_largest_moments_within_atomic_spheres_μB": {"U": 2.72}}, "structure": {"cell": {"a": 7.883, "b": 8.578, "c": 13.21, "beta": 122.69}, "sites": [["Cs", "2a", 0, 0, 0], ["Rb", "4e", 0.2059, 0.0668, 0.7316], ["U", "2d", 0.5, 0, 0.5], ["Cl", "4e", 0.1657, 0.1652, 0.4558], ["Cl", "4e", 0.2465, 0.7407, 0.4009], ["Cl", "4e", 0.4216, 0.0897, 0.2769]], "relaxed_in": "r²SCAN+U (U = 1 eV on uranium)", "starting_structure": "a calculated one from the Alexandria database"}, "ground_state": {"method": "r²SCAN+U", "program": "dft", "energy_above_hull_meV_per_atom": 27, "band_gap_eV": 2.41, "band_gap_with_spin_orbit_eV": 2.15, "magnetic_order": "ferromagnetic", "kind_of_order_is_decided_in_this_method": false}, "notes_on_the_results": {"notes": ["Both edges belong to the majority spin.", "HSE06 with spin–orbit coupling isn't set up here for magnets. The change that the coupling makes in r²SCAN+U would leave a gap of 2.62 eV, but what it does to this partly filled shell there needn't hold in HSE06.", "The remaining notes are on the crystal's structure and ground state.", "The magnetic order is undecided, since the lowest states are too close to rank with confidence. The spins lie 7.9 Å or more apart and hardly couple, so they would be paramagnetic at all but the lowest temperatures."]}, "run_times": {"this_property": ["HSE06 single point with band energies, 2 runs (20 atoms, 12 k-points, bands at 8 k-points, spin-polarised): 9.1 to 9.8 min each on 32 vCPUs (Intel Xeon).", "PBEsol+U single point, 2 runs (20 atoms, 4 k-points, spin-polarised): 24 s to 5.3 min each on 4 vCPUs (Intel Xeon).", "PBEsol+U search for the lowest filling of the orbitals (20 atoms, 4 k-points, spin-polarised, light settings): 3.9 min on 4 vCPUs (Intel Xeon).", "Together these used 11 vCPU-hours."]}}